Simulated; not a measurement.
{"material": "amorphous Si oxynitride with 37% N", "nominal_atomic_percent": {"N": 23.23, "O": 39.56, "Si": 37.21}, "how_its_cells_were_made": "The learned potential PET-MAD-S 1.6 cooled 6 melts of about 100 atoms (starting temperature 3900 to 4300 K) at 85 to 94 K/ps, with its pressure corrected to DFT's, to 45% of their starting temperature, and then to 300 K in a few ps. VASP, in r²SCAN+rVV10 without spin, then relaxed each glass's atoms and volume at 0 K. Springs kept the hot anions from pairing. So fast a quench leaves more disorder than a real glass has, and the composition may really crystallise or unmix.", "cell": "Number 6 of 6. One cell's values scatter about the glass's.", "atoms_in_the_cell": {"N": 24, "O": 40, "Si": 38}, "structure": {"method": "A learned potential's quench, last relaxed in r²SCAN+rVV10 by our DFT code.", "cubic_cell_side_angstrom": 11.011, "positions_angstrom": {"N": [[5.98, 0.46, 7.72], [9.79, 3.0, 10.65], [1.19, 4.29, 6.24], [1.29, 3.33, 0.79], [9.5, 4.21, 2.28], [8.79, 10.13, 2.72], [3.54, 3.93, 2.62], [0.54, 4.61, 9.1], [1.73, 1.64, 5.16], [9.68, 2.96, 4.9], [2.55, 10.17, 4.47], [7.95, 1.91, 6.36], [10.38, 5.61, 0.03], [10.45, 1.55, 1.9], [9.19, 6.98, 2.38], [9.4, 10.97, 5.42], [2.39, 1.35, 2.27], [10.77, 5.81, 4.47], [5.35, 2.15, 1.53], [3.15, 0.31, 7.05], [1.05, 3.74, 3.54], [2.64, 6.09, 4.3], [7.52, 9.21, 6.67], [1.04, 0.52, 10.87]], "O": [[3.42, 3.68, 5.22], [10.71, 8.65, 4.31], [8.06, 1.68, 1.58], [1.57, 8.21, 2.74], [3.11, 4.62, 8.37], [1.91, 5.83, 1.74], [1.45, 6.71, 6.74], [9.91, 2.66, 7.8], [7.79, 5.39, 0.36], [8.78, 7.39, 5.13], [6.32, 8.76, 1.62], [7.62, 2.34, 9.06], [10.49, 9.38, 9.74], [10.09, 7.05, 8.59], [6.82, 8.7, 4.1], [0.33, 10.66, 3.33], [3.97, 7.6, 2.38], [0.11, 0.83, 6.93], [5.49, 4.53, 9.83], [8.84, 4.79, 8.84], [9.25, 10.87, 0.16], [8.62, 0.09, 8.05], [5.31, 5.25, 4.44], [5.36, 9.08, 8.4], [2.98, 8.61, 6.51], [6.43, 0.07, 2.9], [1.89, 2.42, 7.91], [4.58, 2.56, 8.36], [3.72, 7.12, 8.53], [5.45, 4.72, 7.15], [4.12, 1.41, 3.92], [7.5, 4.5, 5.49], [1.44, 8.37, 8.62], [6.38, 6.89, 6.07], [6.27, 6.9, 9.56], [4.47, 8.33, 10.81], [5.49, 6.23, 0.93], [5.07, 9.87, 5.85], [10.27, 9.14, 7.17], [7.06, 2.51, 3.79]], "Si": [[8.99, 10.08, 6.81], [0.2, 4.1, 10.73], [1.07, 1.58, 1.18], [9.77, 1.78, 6.32], [6.34, 5.68, 10.68], [1.23, 5.8, 5.4], [10.4, 4.14, 3.83], [7.49, 1.29, 7.83], [4.67, 4.2, 8.46], [2.46, 7.61, 7.64], [9.42, 2.8, 1.31], [7.94, 2.99, 5.06], [10.15, 5.65, 9.33], [1.21, 9.36, 3.76], [10.72, 10.72, 10.52], [6.55, 1.65, 2.49], [1.63, 4.04, 7.91], [9.79, 7.08, 3.89], [6.04, 9.83, 7.16], [9.04, 3.17, 9.07], [1.83, 3.29, 5.01], [4.47, 1.14, 7.73], [2.58, 0.83, 3.9], [6.16, 5.31, 5.82], [10.85, 8.46, 8.49], [9.89, 10.22, 4.04], [5.09, 7.77, 1.22], [3.99, 2.23, 2.43], [7.35, 8.01, 5.45], [9.21, 0.4, 1.68], [1.94, 4.22, 2.13], [2.55, 6.92, 2.77], [9.17, 5.71, 1.31], [7.07, 9.61, 2.81], [1.64, 1.25, 6.83], [3.46, 9.98, 5.91], [4.96, 7.84, 9.34], [3.82, 4.78, 4.1]]}}, "density": {"method": "The volume that VASP's r²SCAN+rVV10 gave after the learned potential's quench.", "known_error": "It was 4% from the measured density (root mean square) in 45 oxide glasses and dense films.", "g_per_cm3": 2.54}, "thermal_conductivity": {"method": "Calculated by the harmonic theory of Allen and Feldman, in r²SCAN+rVV10 without spin, by our plane-wave PAW DFT code. That relaxed the cell's atoms again at its volume, to 0.003 eV/Å, and found its force constants by perturbation theory, at 500 eV and Γ. They were interpolated to 4×4×4 wavevectors, with the long-ranged forces of the Born charges. A mode's diffusivity sums its couplings to the others by the heat flux, and we gave that sum's delta function a Gaussian's standard deviation of 1.6 meV, which is four spacings of the lower half of the modes. The modes have Bose–Einstein statistics, and the structure is frozen at every temperature. Anharmonicity, the long free paths of sound waves, any electrons' heat and a film's interfaces are left out.", "known_error": "It usually reads low, and it failed its check on films. For about 55 bulk oxide glasses at room temperature, it gave a median 0.8 of the measured value, and 0.65 to 1.1 for eight in ten. About a quarter of those were measured as diffusivities, which we multiplied by our own heat capacities. For 19 oxide and nitride films the median was 0.8 too, but that range was 0.5 to 1.6, and it predicted the changes between one laboratory's films no better than assuming none. In–Zn and In–Ga–Zn oxides read 0.45 to 0.75, and no oxide of Hf or Zr could be checked. Other temperatures are nearly unchecked, and the cold values can be much lower still, as Si₃N₄'s was at 100 K.", "at_300_k_w_per_m_k": 1.01, "along_x_y_and_z_at_300_k_w_per_m_k": [1.04, 1.11, 0.896], "by_temperature_w_per_m_k": {"100 K": 0.428, "150 K": 0.645, "200 K": 0.805, "250 K": 0.924, "300 K": 1.01, "400 K": 1.14, "500 K": 1.22, "600 K": 1.27}}, "dielectric_response": {"method": "Perturbation theory in r²SCAN+rVV10 by our DFT code, on a shifted 2×2×2 mesh, with the ions' part from the harmonic modes at Γ. One soft mode can dominate that part in a cell.", "known_error": "These weren't themselves checked against measurements. In 356 oxide cells both constants were a median 2% above those of a method in VASP, whose static constant erred by about 25% against measured oxides. That one was 1.6 to 1.8 times too high for five of nine films with much La or Zr, and only 0.4 to 0.6 of the four highest measured constants, those of Nb₂O₅, SrTa₂O₆, LaLuO₃ and a bismuth borate.", "electronic_dielectric_constant": 2.8, "static_dielectric_constant": 5.39, "mean_born_charges_e": {"N": -2.08, "O": -1.77, "Si": 3.17}}, "run_times": ["r²SCAN+rVV10 relaxation, perturbation theory with a field and Allen–Feldman sums in our DFT code (102 atoms): 332 s on 16 vCPUs (AMD EPYC)."]}